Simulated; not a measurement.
{"formula": "TaVMo6", "space_group": "P4/mmm", "property": "relaxed structure and formation energy", "method": {"name": "r²SCAN", "program": "dft", "known_error": "On alloys and other crystals with few anions or none in our tests, it missed measured formation enthalpies by 0.05 eV per atom and volumes by 1.5% on average. Its competing phases and elements may have used any of our builds. Put on one zero, their energies agreed within 0.13 meV per atom in nine of ten, but about one magnetic run in fifty ended in another state."}, "notes": ["A learned potential took the relaxation's first steps, and DFT finished it. No distortion of lower symmetry was looked for, except any that an order of spins or orbitals brings, so the crystal may be unstable against one.", "The values with spin–orbit coupling rest on a further run, with no atom moved. All the others leave it out.", "The hull is built from a list of measured and predicted phases of these elements, in the same method. Most of those were relaxed by a learned potential and then loosely by DFT, which in a few left the potential's cell as it was.", "In our tests the cohesive energies of 22 transition metals missed by 0.4 eV per atom on average, and a compound carries its elements' errors in proportion.", "The states at the Fermi level are averaged over about 0.1 eV.", "A label such as Mo1 counts that element's sites, in the structure's order.", "The formation energy is relative to bcc Ta, bcc V and bcc Mo."], "structure": {"cell": {"a": 4.447, "c": 6.303}, "sites": [["Ta", "1a", 0, 0, 0], ["V", "1d", 0.5, 0.5, 0.5], ["Mo", "1b", 0, 0, 0.5], ["Mo", "1c", 0.5, 0.5, 0], ["Mo", "4i", 0, 0.5, 0.255]], "relaxed_in": "r²SCAN", "before_relaxation": {"source": "a calculated one from the Open Quantum Materials Database", "space_group": "P4/mmm", "cell": {"a": 4.467, "c": 6.314}, "sites": [["Ta", "1a", 0, 0, 0], ["V", "1d", 0.5, 0.5, 0.5], ["Mo", "1b", 0, 0, 0.5], ["Mo", "1c", 0.5, 0.5, 0], ["Mo", "4i", 0, 0.5, 0.2553]]}}, "values": {"formation_energy_eV_per_atom": -0.102, "energy_above_hull_meV_per_atom": 23, "cohesive_energy_eV_per_atom": 5.9, "band_gap_eV": 0.0, "states_at_fermi_level_per_eV_per_atom": 0.48, "unenhanced_sommerfeld_coefficient_mJ_per_K2_per_mol_of_atoms": 1.13, "density_g_per_cm3": 10.76, "volume_Å3_per_atom": 15.58, "magnetic_order": "none", "formation_energy_with_spin_orbit_eV_per_atom": -0.104, "band_gap_with_spin_orbit_eV": 0.0, "states_at_fermi_level_with_spin_orbit_per_eV_per_atom": 0.48, "dimensions_of_bonding": 3, "is_polar": false, "nearest_neighbours_Å": {"Mo–Mo": 2.71, "V–Mo": 2.71, "Ta–Mo": 2.74}, "neighbours": {"Ta": "14 Mo (8 at 2.74, 4 at 3.14 and 2 at 3.15 Å)", "V": "14 Mo (8 at 2.71, 4 at 3.14 and 2 at 3.15 Å)", "Mo1": "8 Mo at 2.71 Å, 4 V at 3.14 Å and 2 Ta at 3.15 Å", "Mo2": "8 Mo at 2.74 Å, 4 Ta at 3.14 Å and 2 V at 3.15 Å", "Mo3": "2 V at 2.71 Å, 10 Mo (4 at 2.71 to 2.74 and 6 at 3.09 to 3.21 Å) and 2 Ta at 2.74 Å"}, "lowest_mixture_of_other_formulas": [{"formula": "TaMo2", "space_group": "I4/mmm", "share_of_atoms": 0.375, "formation_energy_eV_per_atom": -0.182, "structure_is_from": "OQMD"}, {"formula": "V2Mo7", "space_group": "P-3m1", "share_of_atoms": 0.375, "formation_energy_eV_per_atom": -0.098, "structure_is_by_analogy": true}, {"formula": "VMo5", "space_group": "Cmmm", "share_of_atoms": 0.25, "formation_energy_eV_per_atom": -0.078, "structure_is_from": "Alexandria"}], "energy_above_that_mixture_meV_per_atom": 23}, "notes_on_the_results": {"notes": ["Another structure of this formula, one from Alexandria in space group Cmmm, lies 1 meV per atom below the crystal, which counts as a tie, and has nearly the same volume.", "No lower state came from starting with parallel or opposed spins."]}, "run_times": {"relaxation_and_ground_state": ["The learned potential PET-OMat, first guess at the structure, which DFT may not use (8 atoms): 7 s on 4 vCPUs (Intel Xeon).", "r²SCAN single point, 9 runs: from 8 s (8 atoms, 72 k-points, spin-polarised) to 39 s (16 atoms, 128 k-points, spin-polarised, light settings) on 4 vCPUs, summing to 3.1 min.", "r²SCAN single point (16 atoms, 128 k-points, spin-polarised, light settings): 11 s on 16 vCPUs (AMD EPYC).", "r²SCAN relaxation (8 atoms, 294 k-points, 5 steps): 12 s on 4 vCPUs (AMD EPYC).", "r²SCAN relaxation (8 atoms, 720 k-points, 4 steps): 6 s on 16 vCPUs (AMD EPYC).", "r²SCAN single point with band energies (8 atoms, 392 k-points, bands at 186 k-points): 30 s on 4 vCPUs (Intel Xeon).", "r²SCAN single point with density of states (8 atoms, 245 k-points, 1,960-point k-mesh for the density of states): 18 s on 4 vCPUs (Intel Xeon).", "r²SCAN+SOC single point with density of states (8 atoms, 245 k-points, 1,960-point k-mesh for the density of states): 16 s on 16 vCPUs (AMD EPYC).", "Together these used 26 vCPU-minutes."]}}